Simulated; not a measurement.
{"formula": "CaTe2O5", "space_group": "P2_1/c", "property": "point defect", "of": {"defect": "Te vacancy", "site": ["Te", "4e", 0.2612, 0.6809, 0.2215]}, "method": {"name": "r²SCAN supercell at one k-point, searched from several starting structures in PBEsol, corrected for its size, and set against HSE06's band edges", "program": "VASP 6.6.1, with our DFT code for the band edges and the permittivity, and pydefect 0.10.1 for the correction", "known_error": "This sort of defect wasn't checked systematically, but donors' levels deeper than 0.1 eV were 0.4 eV from measured ones on average, and anion vacancies' 0.6 eV, and localised holes were up to 0.8 eV too deep; formation energies were 0.5 eV off for Schottky and Frenkel pairs, nearly all in halides, and a like calculation of neutral oxygen vacancies was 0.8 eV off."}, "notes": ["The remaining notes are on the crystal's structure and ground state.", "The gap in r²SCAN is typically 20 to 30% too narrow, by our tests."], "caution": "Some of these results are doubtful; see the notes after them.", "structure": {"cell": {"a": 9.469, "b": 5.735, "c": 11.093, "beta": 114.76}, "sites": [["Ca", "4e", 0.0221, 0.2012, 0.1396], ["Te", "4e", 0.2612, 0.6809, 0.2215], ["Te", "4e", 0.3492, 0.143, 0.4901], ["O", "4e", 0.1171, 0.6428, 0.5866], ["O", "4e", 0.1391, 0.511, 0.2855], ["O", "4e", 0.2043, 0.522, 0.8453], ["O", "4e", 0.2253, 0.0883, 0.5977], ["O", "4e", 0.4779, 0.6066, 0.0909]], "relaxed_in": "r²SCAN", "starting_structure": "a measured one from the Crystallography Open Database"}, "values": {"host_band_gap_eV": 4.72, "stable_charges": null, "transition_levels": [{"charges": "+3/+2", "above_valence_band_eV": null, "below_conduction_band_eV": null}, {"charges": "+2/+1", "above_valence_band_eV": null, "below_conduction_band_eV": null}, {"charges": "+1/0", "above_valence_band_eV": 1.13, "below_conduction_band_eV": 3.58}, {"charges": "0/-1", "above_valence_band_eV": 2.2, "below_conduction_band_eV": 2.52}, {"charges": "-1/-2", "above_valence_band_eV": null, "below_conduction_band_eV": null}, {"charges": "-2/-3", "above_valence_band_eV": null, "below_conduction_band_eV": null}, {"charges": "-3/-4", "above_valence_band_eV": 2.6, "below_conduction_band_eV": 2.12, "kind": "hole localised at the defect"}], "formation_energy_with_fermi_level_at_valence_band_top_eV": {"+3": 1.51, "+2": null, "+1": 2.95, "0": 4.09, "-1": 6.28, "-2": null, "-3": 10.94, "-4": 13.53}, "formation_energy_with_fermi_level_in_mid_gap_eV": null, "growth_for_these_energies": {"favours_the_defect": "most", "chemical_potentials_from_elements_at_0_K_eV": {"Te": -1.15}, "in_equilibrium_with": ["O₂ gas at 1000 K and 1 bar", "solid Ca₄Te₅O₁₄ from the Materials Project"]}, "opposite_growth": {"chemical_potentials_from_elements_at_0_K_eV": {"Te": 0.0}, "in_equilibrium_with": ["elemental Te"], "adds_to_formation_energy_eV": 1.15}, "unpaired_electrons": {"+3": 1, "+1": 1, "0": 2, "-1": 1, "-2": 0, "-3": 1, "-4": 0}, "capture_of_a_carrier": {"charge_before": 0, "captures": "electron", "zero_phonon_line_eV": 2.52, "relaxation_energy_eV": 1.7, "mean_phonon_energy_meV": 95, "huang_rhys_factor": null, "classical_barrier_to_nonradiative_capture_eV": 0.1, "emission_peak_if_radiative_eV": null, "emission_width_at_300_K_eV": null}}, "ground_state": {"method": "r²SCAN", "program": "our DFT code", "energy_above_hull_meV_per_atom": 0, "magnetic_order": "none"}, "notes_on_the_results": {"notes": ["Charges from +4 to −4 were calculated, in a supercell of 64 atoms whose images lie 11.1 Å apart. There, at one mean-value k-point, away from Γ, VASP relaxed 52 defect structures with PBEsol, and then, with r²SCAN, the best at each charge that the defect held. A relaxation stops, often at its first step in the second functional, once it is predicted to gain under 4 meV more in the first or 8 meV in the second, and that gain is counted. One that runs out of steps may have up to 50 meV left. The size correction (after Kumagai and Oba) uses a static permittivity of 8.5 to 19.4 by axis. Of two sites it is on the one that is lowest at a charge of −4, by 0.40 eV in PBEsol. Its other charges were started only there, and on another site its levels may differ.", "Aligned by the mean electrostatic potential, HSE06's valence-band top lies 0.56 eV below r²SCAN's, and its conduction-band bottom 0.28 eV above r²SCAN's, whose gap is 3.87 eV with the supercell's settings. These values leave out spin–orbit coupling, which hardly changes the ground state's gap. Unless it is said below, a deep level stays put while those edges move, so its depth changes by that edge's shift.", "The level (+2/+1) isn't given: a further electron may well be held like the one before it, but this method can't show how deeply. Whatever that state's energy, the charges +3 and +1 cross 0.72 eV above the valence-band top and 3.99 eV below the conduction-band bottom. The charge of +1 may not be stable at all, since the state at a charge of +2 may lie lower. At the level (−3/−4) the hole is localised on and around one Te (one with 5 O neighbours). Its energy is taken from the orbital that it empties, in the distorted cell with that orbital filled, since r²SCAN would spread it out, and moves with the valence-band top from r²SCAN to HSE06. In our tests holes that spread this far over their neighbours came out 0.2 to 0.3 eV too deep in a cell of the usual size.", "At a charge of −4, one O atom nearby moves 1.6 Å, and then has 1 Te at 1.95 Å and 3 Ca at 2.39 to 2.71 Å, while one other O atom moves 0.9 Å away from the site. At a charge of −1, with one unpaired electron and 95% of the atoms' spin on two O, one O atom nearby moves 2.8 Å, into the empty site, and then has 1 O at 1.34 Å. At a charge of 0, with two unpaired electrons and 94% of the atoms' spin on two O, one O atom nearby moves 2.2 Å, into the empty site, and then has 1 O at 1.23 Å. At a charge of +1, with one unpaired electron and 96% of the atoms' spin on two O, one O atom nearby moves 1.3 Å, and then has 1 Te at 1.83 Å and 1 Ca at 2.57 Å, while 2 other O atoms move 0.7 to 0.8 Å, and two O have formed a bond of 1.33 Å. At a charge of +3, with one unpaired electron and 80% of the atoms' spin on two O, one O atom nearby moves 1.9 Å, into the empty site, and then has 2 O at 1.33 to 1.42 Å, while one other O atom moves 1.1 Å. At a charge of −3 the defect has the localised hole. 29% of its orbital is on one Te, with 60% in all on four O nearby. The Te's 5 bonds to O, of 1.88 to 2.33 Å, shorten by between 0.01 and 0.19 Å. The Te moves 0.19 Å relative to those neighbours.", "At a charge of −2 it or the atoms near it can rearrange, but the best such structure that was found misses being stable by 0.33 eV where it comes nearest: one Te atom nearby moves 1.6 Å, to lie between two empty sites, and then has 3 O at 1.86 to 1.94 Å, and two O have formed a bond of 1.51 Å.", "At a charge of 0 the defect can capture an electron from the conduction-band bottom, which frees 2.52 eV. The atoms then move, by 7.6 amu^½ Å in mass-weighted distance, and give 1.70 eV to phonons, so the emission peaks at 0.82 eV. Of that relaxation, 0.38 eV is the correction for the cell's size, mostly for the ions' polarisation beyond it. The motion and its forces are only those within the cell. By the forces that set off that motion, the phonons' mean energy is 95 meV, and so the Huang–Rhys factor is 18. That makes the band 0.95 eV wide at half its height in the cold, and 0.97 eV at 300 K. The two states' parabolas cross 0.10 eV up, which is the classical barrier to capture without light. Any error in HSE06's gap passes into these energies. Stiff modes rule the phonons' mean energy, and far softer ones the atoms' motion, so that Huang–Rhys factor can't be trusted. By these energies so much of what the capture frees goes to phonons that it would hardly give light, so its peak and width are only for information. The electron is taken from its band's edge, though by this method it first traps itself in this crystal, by 0.93 eV, which would lower the zero-phonon line by as much. In our tests in GaN, this method's emission peaks were 0.15 to 0.9 eV too low.", "At a charge of +4 at least one starting structure didn't settle, or rearranged the whole cell, and is left out. At a charge of −2 or above, the vacancy's holes can bond the anions around it in many ways. So further starting structures brought those anions together, or moved one towards the empty site. The most promising new structures, if any, were also relaxed in r²SCAN, and count where it finds them clearly lower. A still lower one isn't ruled out.", "These further numbers aren't settled. States at a charge of +4 and +2 aren't counted, since this method can't put a further, loosely held hole on the same footing as the trapped first one. If they are counted, then by r²SCAN's own states, at +4, +3, +2, +1, 0, −1, −2, −3 and −4, without the trapped one, (+4/+3) lies 0.31 eV above the valence-band top, and the metastable (+3/+2) lies 1.35 eV above the valence-band top.", "The closed shell at a charge of −2 came out unstable beside a stable open one, from whose structure it wasn't started. So a lower form or spin of it may have been missed, and its energy and levels aren't settled. That charge may be the lowest in mid-gap, so the energy there isn't settled. There is only a bound on the energy at a charge of +2, so the levels on either side aren't settled. By this method a hole also traps itself in the perfect crystal, by 0.78 eV, so no more than the rest of its depth binds it to the defect.", "These numbers aren't settled, and are only for information. The charges that came out stable are +3, +1, 0, −1, −3 and −4. With the Fermi level at the valence-band top, the formation energy came out at 5.97 eV or less at a charge of +2 and 8.94 eV at −2. A bound isn't a run's energy, but that of the next charge with a weakly bound carrier added. Counted from the valence-band top, the runs put the level (+3/+1) at 0.72 eV and the level (−1/−3) at 2.33 eV. In mid-gap the formation energy came out at 3.86 eV.", "O₂ is taken as no richer than at 1000 K and 1 bar, and all else is at 0 K. With the Fermi level less than 1.33 eV below the conduction-band bottom its energy is below zero, so it would form until it had pushed the Fermi level back.", "The size correction reaches 2.6 eV, so the energy at a charge of −4 is less sure. Each charge's spin was chosen at a k-point that splits degenerate levels, and in PBEsol unless another came close there, so a higher one may be the true one. Only the nearest neighbours are listed, so longer bonds may be left out. HSE06 often makes so wide a gap too narrow, by a few tenths of an eV or, in the widest, by over 2 eV, so levels may lie further from one edge or both than is given, and one just inside the true gap may be missed. The edges' error also passes into the formation energies of charged states, and of those with a shallow or localised carrier."]}, "run_times": {"this_property": ["Our DFT code, r²SCAN single point (32 atoms, 16 k-points): 23 s on 4 vCPUs (Intel Xeon 6975P-C).", "Our DFT code, HSE06 single point with band energies (32 atoms, 12 k-points, bands at 1 k-point): 3.1 min on 16 vCPUs (AMD EPYC).", "Our DFT code, r²SCAN single point with band energies (32 atoms, 45 k-points, bands at 4 k-points): 37 s on 16 vCPUs (Intel Xeon).", "Our DFT code, r²SCAN DFPT Γ-point phonons, permittivity and Born charges with their ground state (32 atoms, 16 k-points, further k-points of its own for the field's response): 2.4 min on 16 vCPUs (Intel Xeon).", "pydefect, finite-size charge corrections, 58 runs: 2 to 4 s each on 4 vCPUs, summing to 2.2 min.", "Its runs, timed or not, include those on the perfect crystal, and any on an element, but not those behind its hull of competing phases."]}}